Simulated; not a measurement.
{"material": "Zr on diamond(001)", "family": "contacts to diamond", "design": {"semiconductor": "diamond", "face": "(001)", "contact": "Zr", "termination": null}, "name": "Zr on diamond(001)", "semiconductor": "diamond", "semiconductor_face": "(001)", "contact": "Zr", "contact_structure": "hcp", "contact_space_group": "P6_3/mmc", "spin": "none, so any magnetic order is left out", "terminating_element": null, "segregated_element": null, "method": "Periodic cells of alternating semiconductor and contact, each with two interfaces and its own orientation of the contact, which takes the strain. The learned potential PET-MAD chose each cell's endings and arrangement. Our DFT code then relaxed all but the semiconductor's middle in r²SCAN (PAW, 480 eV). A barrier joins r²SCAN's Fermi level to the bulk's HSE06 band edges through the electrostatic potential in that middle, with spin–orbit coupling in the valence edge. It and the interface energy are means of the cell's two interfaces. The interface energy is against the bulk semiconductor and the strained contact, whose strain energy is the learned potential's, at the chemical potentials given, which are in the middle of any range that is left free, and against the pure element for any added atoms. That with no reservoir has each cell at the potentials that favour it least, of those that the two crystals allow. A relaxation has settled once its forces are under 0.12 eV/Å and the next step promises under 0.03 eV, or once they are under 0.35 eV/Å and two steps have gained under 0.03 eV.", "check_against_measurements": {"summary": "This method failed its comparison with measurements on such contacts. Against published hole barriers of 38 contacts on bare or terminated diamond, it was 0.62 eV off (root mean square), and 0.31 eV too high on average. The difference between two contacts or terminations was 0.66 eV off, which ties with the 0.67 eV of predicting none. Compounds and interface energies are unchecked. That comparison came before terminated faces were made to keep their order, and a rerun of most of those cases was no better. The calculated gap is 5.30 eV, against a measured 5.47 (as quoted by Baumann and Nemanich, Journal of Applied Physics 83, 2072, 1998). So these values are this method's, and aren't known to be a real contact's.", "properties": {}}, "notes": ["with one cell, the barrier is that of the arrangement found, and another search could give a different one", "every interface is clean and at 0 K; the search lets the outer 3 to 4 Å of each crystal mix, which for a reactive metal can take up most or all of the contact, as that may be only 11 Å thick", "the search is short and can miss the lowest arrangement, and the barriers have no image lowering or band bending", "the k-mesh is shifted to leave out the zone's centre, so states at a band's very edge aren't sampled; a negative barrier means that the Fermi level lies in the band, and its size is rough", "VASP supplied the band edges' small steps from the k-mesh to the true extrema, and the spin–orbit shift"], "electron_barrier_eV": 3.96, "hole_barrier_eV": 1.34, "hse06_band_gap_eV": 5.3, "interface_energy_J_per_m2": 2.16, "interface_energy_with_no_reservoir_J_per_m2": 2.16, "values_are": "means over the cells", "cells_without_a_result": 0, "barrier_standard_error_eV": 0.14, "barrier_standard_error_is": "from the 0.14 eV by which such a contact's cells usually scatter", "chemical_potentials_against_the_elements_eV": {"C": 0.0, "Zr": 0.0}, "cells": [{"contact_face": "(10-10)", "contact_strains_percent": [3.5, -2.3], "area_angstrom2": 50.7, "formula": "C176Zr30", "electron_barrier_eV": 3.96, "hole_barrier_eV": 1.34, "interface_energy_J_per_m2": 2.16, "k_mesh": [6, 4, 1], "largest_force_eV_per_angstrom": 0.22, "relaxation_settled": true, "thickest_mixed_layer_angstrom": 0.0, "contact_atoms": 30, "contact_atoms_over_3.6_angstrom_from_the_semiconductors": 18, "structure_from_the_learned_potential": {"lattice_angstrom": [[5.035, 0.0, 0.0], [0.0, 10.071, 0.0], [1.289, -3.348, 33.001]], "species": ["Zr", "Zr", "Zr", "Zr", "Zr", "Zr", "Zr", "Zr", "Zr", "C", "C", "C", "C", "C", "C", "C", "C", "C", "C", "C", "C", "C", "C", "C", "C", "C", "C", "C", "C", "C", "C", "C", "C", "C", "C", "C", "C", "C", "C", "C", "C", "C", "C", "C", "C", "C", "C", "C", "C", "C", "C", "C", "C", "C", "C", "C", "C", "C", "C", "C", "C", "C", "C", "C", "C", "C", "C", "C", "C", "C", "C", "C", "C", "C", "C", "C", "C", "C", "C", "C", "C", "C", "C", "C", "C", "C", "C", "C", "C", "C", "C", "C", "C", "C", "C", "C", "C", "C", "C", "C", "C", "C", "C", "C", "C", "C", "C", "C", "C", "C", "C", "C", "C", "C", "C", "C", "C", "C", "C", "C", "C", "C", "C", "C", "C", "C", "C", "C", "C", "C", "C", "C", "C", "C", "C", "C", "C", "C", "C", "C", "C", "C", "C", "C", "C", "C", "C", "C", "C", "C", "C", "C", "C", "C", "C", "C", "C", "C", "C", "C", "C", "C", "C", "C", "C", "C", "C", "C", "C", "C", "C", "C", "C", "C", "C", "C", "C", "C", "C", "C", "C", "C", "C", "C", "C", "Zr", "Zr", "Zr", "Zr", "Zr", "Zr", "Zr", "Zr", "Zr", "Zr", "Zr", "Zr", "Zr", "Zr", "Zr", "Zr", "Zr", "Zr", "Zr", "Zr", "Zr"], "cartesian_positions_angstrom": [[3.994, 3.392, -13.958], [3.995, 6.685, -13.926], [3.976, 10.066, -13.729], [1.259, 3.441, -11.739], [1.259, 6.65, -11.728], [1.268, 10.075, -11.571], [3.774, 5.042, -11.145], [3.776, 1.859, -11.12], [3.775, 8.22, -11.117], [5.021, 3.595, -9.893], [5.022, 6.483, -9.888], [2.543, 3.596, -9.89], [2.538, 6.485, -9.886], [0.037, 9.304, -9.615], [0.034, 0.776, -9.61], [2.491, 0.776, -9.605], [2.49, 9.302, -9.606], [1.265, 3.695, -9.055], [1.264, 6.381, -9.046], [3.781, 6.367, -9.022], [3.784, 3.712, -9.022], [3.782, 8.924, -8.83], [3.779, 1.162, -8.828], [1.261, 8.928, -8.802], [1.262, 1.158, -8.801], [1.256, 5.035, -8.133], [3.78, 5.043, -8.082], [1.254, 2.479, -8.037], [1.26, 7.607, -8.039], [3.785, 7.607, -8.026], [3.776, 2.476, -8.021], [3.774, 10.079, -7.84], [1.256, 10.077, -7.818], [2.517, 5.036, -7.207], [0.004, 5.033, -7.199], [-0.002, 2.499, -7.133], [5.04, 7.574, -7.135], [2.514, 2.508, -7.138], [2.522, 7.572, -7.142], [5.032, 10.075, -6.998], [2.515, 10.078, -6.998], [5.038, 3.776, -6.271], [5.039, 6.296, -6.274], [2.51, 3.782, -6.275], [2.513, 6.295, -6.279], [5.035, 1.274, -6.171], [2.519, 1.28, -6.178], [5.034, 8.801, -6.178], [2.519, 8.802, -6.182], [3.774, 6.284, -5.372], [1.259, 3.786, -5.368], [3.771, 3.786, -5.375], [1.26, 6.288, -5.367], [3.775, 1.283, -5.305], [1.262, 1.281, -5.302], [1.26, 8.797, -5.307], [3.774, 8.796, -5.307], [3.776, 5.034, -4.466], [1.259, 5.035, -4.465], [3.777, 7.541, -4.449], [1.259, 7.543, -4.447], [3.777, 2.535, -4.447], [1.257, 2.536, -4.446], [3.777, 0.004, -4.439], [1.258, 0.003, -4.438], [2.518, 7.553, -3.561], [2.518, 0.0, -3.561], [2.518, 2.518, -3.561], [2.518, 5.036, -3.561], [0.0, 7.553, -3.561], [0.0, 0.0, -3.561], [0.0, 2.518, -3.561], [5.036, 5.036, -3.561], [2.518, 8.812, -2.67], [2.518, 1.259, -2.67], [2.518, 3.777, -2.67], [2.518, 6.294, -2.67], [0.0, 8.812, -2.67], [0.0, 1.259, -2.67], [5.036, 3.777, -2.67], [5.036, 6.294, -2.67], [3.777, 6.294, -1.78], [3.777, 8.812, -1.78], [3.777, 1.259, -1.78], [3.777, 3.777, -1.78], [1.259, 6.294, -1.78], [1.259, 8.812, -1.78], [1.259, 1.259, -1.78], [1.259, 3.777, -1.78], [3.777, 7.553, -0.89], [3.777, 10.071, -0.89], [3.777, 2.518, -0.89], [3.777, 5.036, -0.89], [1.259, 7.553, -0.89], [1.259, 10.071, -0.89], [1.259, 2.518, -0.89], [1.259, 5.036, -0.89], [0.0, 5.036, 0.0], [0.0, 7.553, 0.0], [0.0, 0.0, 0.0], [0.0, 2.518, 0.0], [2.518, 5.036, 0.0], [2.518, 7.553, 0.0], [2.518, 0.0, 0.0], [2.518, 2.518, 0.0], [0.0, 6.294, 0.89], [0.0, 8.812, 0.89], [0.0, 1.259, 0.89], [5.036, 3.777, 0.89], [2.518, 6.294, 0.89], [2.518, 8.812, 0.89], [2.518, 1.259, 0.89], [2.518, 3.777, 0.89], [1.259, 3.777, 1.78], [1.259, 6.294, 1.78], [1.259, 8.812, 1.78], [1.259, 1.259, 1.78], [3.777, 3.777, 1.78], [3.777, 6.294, 1.78], [3.777, 8.812, 1.78], [3.777, 1.259, 1.78], [1.259, 5.036, 2.67], [1.259, 7.553, 2.67], [1.259, 0.0, 2.67], [1.259, 2.518, 2.67], [3.777, 5.036, 2.67], [3.777, 7.553, 2.67], [3.777, 0.0, 2.67], [3.777, 2.518, 2.67], [2.518, 2.518, 3.561], [2.518, 5.036, 3.561], [2.518, 7.553, 3.561], [2.518, 0.0, 3.561], [5.036, 2.518, 3.561], [5.036, 5.036, 3.561], [5.036, 7.553, 3.561], [0.0, 0.0, 3.561], [2.519, 6.311, 4.426], [5.036, 3.756, 4.428], [2.515, 3.758, 4.426], [0.002, 6.31, 4.426], [-0.003, 1.258, 4.475], [5.036, 8.817, 4.474], [2.517, 1.253, 4.48], [2.52, 8.821, 4.477], [3.776, 6.31, 5.295], [3.773, 3.765, 5.296], [1.262, 6.308, 5.297], [1.26, 3.761, 5.298], [3.78, 1.261, 5.382], [1.253, 1.255, 5.378], [3.781, 8.817, 5.381], [1.258, 8.82, 5.378], [1.258, 5.032, 6.111], [3.779, 5.037, 6.113], [1.254, 2.529, 6.246], [3.778, 7.54, 6.249], [1.256, 7.543, 6.241], [3.78, 2.536, 6.252], [3.776, 0.005, 6.317], [1.256, 0.004, 6.312], [5.035, 5.04, 6.932], [2.518, 5.034, 6.949], [2.514, 2.572, 7.13], [2.514, 7.505, 7.134], [5.036, 2.566, 7.149], [5.038, 7.507, 7.15], [2.514, 0.008, 7.192], [5.038, 0.002, 7.245], [5.036, 3.888, 7.916], [5.036, 6.185, 7.92], [2.521, 3.884, 7.943], [2.521, 6.187, 7.942], [2.516, 1.332, 8.131], [2.516, 8.749, 8.126], [-0.002, 1.348, 8.163], [5.036, 8.728, 8.164], [1.232, 4.262, 8.723], [1.232, 5.805, 8.723], [3.809, 5.806, 8.731], [3.807, 4.264, 8.731], [1.281, 8.625, 9.001], [3.753, 1.439, 9.007], [3.751, 8.624, 9.002], [1.276, 1.442, 9.004], [2.514, 3.177, 10.236], [2.514, 6.886, 10.234], [2.509, -0.004, 10.261], [0.006, 5.034, 10.69], [-0.004, 1.595, 10.852], [-0.001, 8.46, 10.836], [2.736, 5.038, 12.852], [2.766, 8.423, 13.038], [2.765, 1.651, 13.079], [0.275, -0.027, 13.694], [0.25, 3.406, 13.576], [0.248, 6.682, 13.585], [2.776, -0.026, 15.745], [2.767, 3.425, 15.651], [2.764, 6.701, 15.649], [0.259, 1.713, 16.358], [0.249, 5.061, 16.457], [0.253, 8.338, 16.459], [2.789, 1.719, 18.405], [2.769, 5.088, 18.52], [2.772, 8.36, 18.532]]}, "structure_relaxed_in_r2scan": {"lattice_angstrom": [[5.035, 0.0, 0.0], [0.0, 10.071, 0.0], [1.311, -3.351, 33.08]], "species": ["Zr", "Zr", "Zr", "Zr", "Zr", "Zr", "Zr", "Zr", "Zr", "C", "C", "C", "C", "C", "C", "C", "C", "C", "C", "C", "C", "C", "C", "C", "C", "C", "C", "C", "C", "C", "C", "C", "C", "C", "C", "C", "C", "C", "C", "C", "C", "C", "C", "C", "C", "C", "C", "C", "C", "C", "C", "C", "C", "C", "C", "C", "C", "C", "C", "C", "C", "C", "C", "C", "C", "C", "C", "C", "C", "C", "C", "C", "C", "C", "C", "C", "C", "C", "C", "C", "C", "C", "C", "C", "C", "C", "C", "C", "C", "C", "C", "C", "C", "C", "C", "C", "C", "C", "C", "C", "C", "C", "C", "C", "C", "C", "C", "C", "C", "C", "C", "C", "C", "C", "C", "C", "C", "C", "C", "C", "C", "C", "C", "C", "C", "C", "C", "C", "C", "C", "C", "C", "C", "C", "C", "C", "C", "C", "C", "C", "C", "C", "C", "C", "C", "C", "C", "C", "C", "C", "C", "C", "C", "C", "C", "C", "C", "C", "C", "C", "C", "C", "C", "C", "C", "C", "C", "C", "C", "C", "C", "C", "C", "C", "C", "C", "C", "C", "C", "C", "C", "C", "C", "C", "C", "Zr", "Zr", "Zr", "Zr", "Zr", "Zr", "Zr", "Zr", "Zr", "Zr", "Zr", "Zr", "Zr", "Zr", "Zr", "Zr", "Zr", "Zr", "Zr", "Zr", "Zr"], "cartesian_positions_angstrom": [[3.774, 3.375, -13.954], [3.776, 6.7, -13.933], [3.776, 10.064, -13.776], [1.255, 3.418, -11.756], [1.255, 6.654, -11.748], [1.256, 10.072, -11.618], [3.775, 5.035, -11.158], [3.775, 1.846, -11.126], [3.775, 8.225, -11.121], [5.02, 3.611, -9.897], [5.018, 6.461, -9.894], [2.53, 3.611, -9.896], [2.531, 6.461, -9.894], [0.031, 9.295, -9.626], [0.03, 0.776, -9.626], [2.483, 0.776, -9.627], [2.483, 9.295, -9.626], [1.257, 3.696, -9.044], [1.257, 6.374, -9.044], [3.774, 6.358, -9.001], [3.775, 3.714, -9.003], [3.774, 8.922, -8.821], [3.774, 1.152, -8.822], [1.257, 8.925, -8.813], [1.257, 1.155, -8.818], [1.251, 5.035, -8.144], [3.768, 5.036, -8.095], [1.256, 2.476, -8.05], [1.259, 7.598, -8.055], [3.773, 7.593, -8.034], [3.771, 2.48, -8.033], [3.774, 10.073, -7.847], [1.257, 10.078, -7.832], [2.505, 5.036, -7.209], [-0.005, 5.036, -7.21], [-0.002, 2.511, -7.145], [5.037, 7.564, -7.147], [2.512, 2.508, -7.14], [2.513, 7.566, -7.142], [5.033, 10.073, -7.007], [2.516, 10.072, -7.006], [5.037, 3.783, -6.275], [5.032, 6.292, -6.276], [2.51, 3.782, -6.273], [2.513, 6.292, -6.274], [5.034, 1.277, -6.192], [2.516, 1.275, -6.187], [5.033, 8.797, -6.191], [2.517, 8.798, -6.186], [3.774, 6.284, -5.367], [1.254, 3.783, -5.366], [3.774, 3.781, -5.374], [1.254, 6.29, -5.37], [3.777, 1.282, -5.317], [1.255, 1.275, -5.315], [1.255, 8.796, -5.316], [3.777, 8.797, -5.315], [3.776, 5.03, -4.467], [1.259, 5.038, -4.466], [3.777, 7.544, -4.45], [1.259, 7.545, -4.448], [3.776, 2.53, -4.447], [1.26, 2.527, -4.448], [3.776, 0.004, -4.44], [1.259, 0.0, -4.439], [2.518, 7.553, -3.561], [2.518, 0.0, -3.561], [2.518, 2.518, -3.561], [2.518, 5.036, -3.561], [0.0, 7.553, -3.561], [0.0, 0.0, -3.561], [0.0, 2.518, -3.561], [5.036, 5.036, -3.561], [2.518, 8.812, -2.67], [2.518, 1.259, -2.67], [2.518, 3.777, -2.67], [2.518, 6.294, -2.67], [0.0, 8.812, -2.67], [0.0, 1.259, -2.67], [5.036, 3.777, -2.67], [5.036, 6.294, -2.67], [3.777, 6.294, -1.78], [3.777, 8.812, -1.78], [3.777, 1.259, -1.78], [3.777, 3.777, -1.78], [1.259, 6.294, -1.78], [1.259, 8.812, -1.78], [1.259, 1.259, -1.78], [1.259, 3.777, -1.78], [3.777, 7.553, -0.89], [3.777, 10.071, -0.89], [3.777, 2.518, -0.89], [3.777, 5.036, -0.89], [1.259, 7.553, -0.89], [1.259, 10.071, -0.89], [1.259, 2.518, -0.89], [1.259, 5.036, -0.89], [0.0, 5.036, 0.0], [0.0, 7.553, 0.0], [0.0, 0.0, 0.0], [0.0, 2.518, 0.0], [2.518, 5.036, 0.0], [2.518, 7.553, 0.0], [2.518, 0.0, 0.0], [2.518, 2.518, 0.0], [0.0, 6.294, 0.89], [0.0, 8.812, 0.89], [0.0, 1.259, 0.89], [5.036, 3.777, 0.89], [2.518, 6.294, 0.89], [2.518, 8.812, 0.89], [2.518, 1.259, 0.89], [2.518, 3.777, 0.89], [1.259, 3.777, 1.78], [1.259, 6.294, 1.78], [1.259, 8.812, 1.78], [1.259, 1.259, 1.78], [3.777, 3.777, 1.78], [3.777, 6.294, 1.78], [3.777, 8.812, 1.78], [3.777, 1.259, 1.78], [1.259, 5.036, 2.67], [1.259, 7.553, 2.67], [1.259, 0.0, 2.67], [1.259, 2.518, 2.67], [3.777, 5.036, 2.67], [3.777, 7.553, 2.67], [3.777, 0.0, 2.67], [3.777, 2.518, 2.67], [2.518, 2.518, 3.561], [2.518, 5.036, 3.561], [2.518, 7.553, 3.561], [2.518, 0.0, 3.561], [5.036, 2.518, 3.561], [5.036, 5.036, 3.561], [5.036, 7.553, 3.561], [0.0, 0.0, 3.561], [2.516, 6.31, 4.43], [5.032, 3.763, 4.43], [2.514, 3.761, 4.429], [-0.002, 6.309, 4.43], [-0.003, 1.252, 4.474], [5.033, 8.817, 4.476], [2.514, 1.253, 4.477], [2.514, 8.817, 4.477], [3.774, 6.311, 5.302], [3.773, 3.762, 5.301], [1.258, 6.311, 5.303], [1.257, 3.761, 5.302], [3.777, 1.256, 5.382], [1.252, 1.255, 5.384], [3.776, 8.819, 5.383], [1.254, 8.82, 5.384], [1.255, 5.036, 6.12], [3.772, 5.036, 6.12], [1.252, 2.529, 6.255], [3.775, 7.544, 6.254], [1.251, 7.545, 6.254], [3.775, 2.53, 6.254], [3.775, 0.002, 6.318], [1.248, 0.002, 6.322], [5.031, 5.036, 6.945], [2.514, 5.035, 6.96], [2.514, 2.558, 7.145], [2.514, 7.516, 7.142], [5.031, 2.56, 7.164], [5.031, 7.514, 7.164], [2.513, -0.0, 7.204], [5.027, 0.005, 7.253], [5.03, 3.885, 7.927], [5.03, 6.188, 7.925], [2.511, 3.886, 7.936], [2.512, 6.187, 7.934], [2.512, 1.322, 8.114], [2.513, 8.75, 8.112], [-0.005, 1.34, 8.157], [5.031, 8.736, 8.152], [1.22, 4.261, 8.741], [1.219, 5.814, 8.739], [3.805, 5.814, 8.738], [3.804, 4.26, 8.74], [1.268, 8.649, 9.005], [3.758, 1.426, 9.007], [3.758, 8.648, 9.004], [1.268, 1.426, 9.009], [2.514, 3.191, 10.239], [2.514, 6.884, 10.234], [2.514, 0.002, 10.269], [-0.006, 5.037, 10.731], [-0.008, 1.619, 10.869], [-0.007, 8.455, 10.858], [2.53, 5.044, 12.888], [2.537, 8.41, 13.044], [2.541, 1.66, 13.066], [0.019, -0.027, 13.761], [0.018, 3.419, 13.659], [0.018, 6.681, 13.659], [2.557, -0.021, 15.791], [2.558, 3.404, 15.711], [2.557, 6.703, 15.694], [0.041, 1.705, 16.4], [0.043, 5.054, 16.497], [0.042, 8.352, 16.482], [2.565, 1.712, 18.433], [2.568, 5.077, 18.531], [2.566, 8.34, 18.533]]}}], "run_times": ["structure search with the learned potential PET-MAD (206 atoms): 1,477 s on 16 vCPUs (AMD EPYC).", "r²SCAN relaxation in our DFT code (206 atoms): 375 s on 16 vCPUs (AMD EPYC).", "r²SCAN single point in our DFT code (206 atoms): 599 s on 16 vCPUs (AMD EPYC)."]}